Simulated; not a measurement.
{"formula": "RhVO4", "space_group": "Cmcm", "property": "effective masses", "method": {"name": "r²SCAN without spin–orbit coupling or phonons, as the bare bands' conductivity masses, averaged over each edge's carriers at 300 K", "program": "The DFT code and BoltzTraP2 26.3.1", "known_error": "We have no test on the edges of a gap that may lie between d levels, whose masses depend strongly on the functional."}, "notes": ["A carrier's mass is the harmonic mean over directions.", "The distance to the next band is the least at one k-point, among the states within 0.1 eV of the edge.", "Coordinates of k are in the reciprocal axes of the conventional cell."], "caution": "Some of these results are doubtful; see the notes after them.", "structure": {"cell": {"a": 5.555, "b": 8.363, "c": 6.203}, "sites": [["Rh", "4a", 0, 0, 0], ["V", "4c", 0, 0.3536, 0.25], ["O", "8f", 0, 0.2356, 0.0357], ["O", "8g", 0.2344, 0.9778, 0.25]], "relaxed_in": "r²SCAN", "starting_structure": "a calculated one from the Open Quantum Materials Database"}, "values": {"electron_mass_mₑ": 1.7, "electron_masses_by_direction_mₑ": {"along c": 1.0, "along b": 1.6, "along a": 6.0}, "electron_density_of_states_mass_mₑ": 2.0, "effective_density_of_conduction_states_at_300_K_per_cm3": 7.4e+19, "conduction_bottom_at": "Γ", "distance_to_the_next_conduction_band_eV": 0.55, "hole_mass_mₑ": 1.8, "hole_masses_by_direction_mₑ": {"along a": 0.94, "along c": 2.1, "along b": 6.2}, "hole_density_of_states_mass_mₑ": 3.5, "effective_density_of_valence_states_at_300_K_per_cm3": 1.7e+20, "valence_top_at": "zone-boundary point k = (0.5, 0.5, 0)", "distance_to_the_next_valence_band_eV": 0.39}, "ground_state": {"method": "r²SCAN", "program": "dft", "energy_above_hull_meV_per_atom": 0, "magnetic_order": "none"}, "notes_on_the_results": {"notes": ["The gap of these bands, 0.77 eV, is well under HSE06's with spin–orbit coupling, 2.13, but HSE06 can overstate the gaps of such compounds, so either may be the nearer.", "The remaining notes are on the crystal's structure and ground state.", "In our tests on compounds of Rh, Ir, Pd, Pt or Au with oxygen or a halogen, so narrow a gap in r²SCAN was typically 45 to 65% narrower than HSE06's, which may itself be too wide."]}, "run_times": {"this_property": ["r²SCAN single point with band energies (12 atoms, 144 k-points, bands at 76 k-points): 13 s on 4 vCPUs (AMD EPYC).", "r²SCAN single point with band energies, 4 runs (12 atoms, 144 k-points): from 10 s (bands at 255 k-points) to 17 s (bands at 288 k-points) on 16 vCPUs (AMD EPYC), summing to 51 s.", "BoltzTraP2, band interpolation and Boltzmann transport (12 atoms, 3 bands, 579 irreducible k-points): 9 s on 4 vCPUs (AMD EPYC).", "Together these used 15 vCPU-minutes."]}}